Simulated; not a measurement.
{"formula": "(H6IO6)(HSO4)", "space_group": "P-1", "property": "Bader charges", "method": {"name": "r²SCAN+rVV10, with Bader's analysis of the density", "program": "our DFT code", "known_error": "In our tests on over 100 crystals, our DFT code's and VASP's mean charges of an element differed by 0.01 e in the median, and by about 0.3 e at most, in perchlorates, where our DFT code's match a calculation with all the electrons."}, "notes": ["Sites are numbered by element in the order of the structure's list, and are given only where an element's atoms differ by 0.05 e or more.", "A Bader charge is not an oxidation state: in a salt it's usually smaller, and in an alloy it also counts how the atoms share the space.", "Our own script averages the atoms' charges, and gives any maximum of the density on a bond between two like atoms of a non-metal or metalloid to those atoms.", "The values leave out spin–orbit coupling.", "The remaining notes are on the crystal's structure and ground state.", "In a crystal of molecules, the gap in r²SCAN+rVV10 was typically 35 to 45% narrower than by G₀W₀ in our tests."], "structure": {"cell": {"a": 5.677, "b": 5.735, "c": 11.907, "alpha": 87.38, "beta": 86.91, "gamma": 74.36}, "sites": [["H", "2i", 0.0428, 0.3212, 0.3714], ["H", "2i", 0.0513, 0.2441, 0.1518], ["H", "2i", 0.1535, 0.1614, 0.6542], ["H", "2i", 0.2734, 0.6662, 0.094], ["H", "2i", 0.3533, 0.0708, 0.8974], ["H", "2i", 0.4218, 0.7869, 0.4444], ["H", "2i", 0.5103, 0.3144, 0.3592], ["S", "2i", 0.3667, 0.435, 0.7478], ["I", "1a", 0, 0, 0], ["I", "1b", 0, 0, 0.5], ["O", "2i", 0.0001, 0.8901, 0.3546], ["O", "2i", 0.1054, 0.6891, 0.0688], ["O", "2i", 0.116, 0.5892, 0.7422], ["O", "2i", 0.134, 0.2472, 0.4395], ["O", "2i", 0.1684, 0.13, 0.1019], ["O", "2i", 0.289, 0.9272, 0.9073], ["O", "2i", 0.324, 0.8013, 0.518], ["O", "2i", 0.4043, 0.2375, 0.6674], ["O", "2i", 0.4366, 0.3473, 0.8602], ["O", "2i", 0.4528, 0.4111, 0.2904]], "relaxed_in": "r²SCAN+rVV10", "starting_structure": "a measured one from the Crystallography Open Database"}, "values": {"mean_charges_e": {"H": 0.66, "S": 4.06, "I": 3.69, "O": -1.24}, "charges_of_unlike_sites_e": {"O1": -1.13, "O2": -1.13, "O3": -1.4, "O4": -1.15, "O5": -1.14, "O6": -1.14, "O7": -1.19, "O8": -1.4, "O9": -1.39, "O10": -1.3}, "mean_basin_volumes_Å3": {"H": 1.5, "S": 3.5, "I": 8.4, "O": 16.3}}, "ground_state": {"method": "r²SCAN+rVV10", "program": "our DFT code", "energy_above_hull_meV_per_atom": 37, "magnetic_order": "none"}, "notes_on_the_results": {"notes": ["The remaining notes are on the crystal's structure and ground state.", "Its volume ends 5% smaller than in the measured structure from which it began. The calculation leaves out thermal and zero-point expansion."]}, "run_times": {"this_property": ["Our DFT code, r²SCAN+rVV10 single point with Bader charges (38 atoms, 112 k-points): 42 s on 16 vCPUs (Intel Xeon)."]}}